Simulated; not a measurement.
{"formula": "Pt5Bi2", "space_group": "C2/c", "property": "electric field gradients and quadrupole couplings", "method": {"name": "r²SCAN", "program": "dft", "known_error": "These runs use's own PAW data, which differ from the ground state's."}, "notes": ["Spin–orbit coupling is left out, which can move the gradients at and beside Pt and Bi. In our tests it moved some heavy elements' by next to nothing, and Bi's in Bi₂Se₃ by over half."], "caution": "Some of these results are doubtful; see the notes after them.", "values": {"sites": {"Pt1": {"Vzz_1e21_V_per_m2": -6.96, "asymmetry": 0.7}, "Pt2": {"Vzz_1e21_V_per_m2": -6.34, "asymmetry": 0.85}, "Pt3": {"Vzz_1e21_V_per_m2": -7.5, "asymmetry": 0.65}, "Bi": {"Vzz_1e21_V_per_m2": -16.3, "asymmetry": 0.55, "Vzz_axis": "at 51° to its shortest bond (to Pt)", "isotope": "209Bi", "quadrupole_coupling_size_MHz": 166, "highest_NQR_line_MHz": 27.0}}}, "structure": {"cell": {"a": 11.814, "b": 6.51, "c": 7.351, "beta": 102.05}, "sites": [["Pt", "4e", 0, 0.1167, 0.25], ["Pt", "8f", 0.1076, 0.2002, 0.6071], ["Pt", "8f", 0.1289, 0.2021, 0.9789], ["Bi", "8f", 0.1673, 0.4291, 0.3136]], "relaxed_in": "r²SCAN", "starting_structure": "a guess, made by putting other elements into another crystal's structure, and relaxing or resizing it with learned potentials"}, "ground_state": {"method": "r²SCAN", "program": "dft", "energy_above_hull_meV_per_atom": 59, "magnetic_order": "none"}, "notes_on_the_results": {"notes": ["The gradients are for atoms at rest. Vzz is the tensor's principal value of largest size. A coupling is the size of eQVzz/h, for the isotope's tabulated quadrupole moment Q (Stone, IAEA, INDC(NDS)-0833, 2021, and for Bi arXiv:2503.19488). A site's number counts its element's sites in the structure's order.", "By Löwdin's projections in the DFT code, Bi's p orbital along the axis of Vzz holds 1.05 electrons, and the two across it 0.99 each on average. These counts move charge from anions to cations, so they compare only between sites with like neighbours, and to about 0.03 electron. In our tests an imbalance of under 0.2 electron followed the gradient poorly.", "The gradient at Pt1, Pt2 and Pt3 is what is left of large parts that cancel.", "At Pt1, Pt2 and Pt3, a coarser mesh of k-points may change the gradient by up to a quarter, or by 0.04 × 10²¹ V/m² where it is small.", "We haven't compared a gradient at Pt1, Pt2 and Pt3 with measurement, so the known error doesn't cover it.", "Where the asymmetry is near 1, Vzz's sign and axis say little."]}, "run_times": {"this_property": ["r²SCAN single point with electric field gradients (14 atoms, 800 k-points): 81 s on 16 vCPUs (Intel Xeon).", "r²SCAN single point with electric field gradients on a coarser k-mesh as a check (14 atoms, 360 k-points): 3.4 min on 4 vCPUs (Intel Xeon).", "r²SCAN single point (14 atoms, 360 k-points): 42 s on 16 vCPUs (Intel Xeon).", "Together these used 46 vCPU-minutes."]}}